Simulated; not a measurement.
{"formula": "Sb6O13", "space_group": "Imm2", "property": "electric field gradients and quadrupole couplings", "method": {"name": "r²SCAN", "program": "dft", "known_error": "In our tests on 74 crystals, 83 quadrupole couplings of various elements lay typically 10% from the measured ones, and within 25% four times in five, though small ones can be far off."}, "notes": ["The gradients are for atoms at rest. Vzz is the tensor's principal value of largest size. A coupling is the size of eQVzz/h, for the isotope's tabulated quadrupole moment Q (Stone, IAEA, INDC(NDS)-0833, 2021). A site's number counts its element's sites in the structure's order.", "Spin–orbit coupling is left out, which can move the gradients at and beside Sb. In our tests it moved some heavy elements' by next to nothing, and Bi's in Bi₂Se₃ by over half.", "The remaining notes are on the crystal's structure and ground state.", "The gap in r²SCAN is typically 20 to 30% too narrow, by our tests."], "caution": "Some of these results are doubtful; see the notes after them.", "structure": {"cell": {"a": 7.235, "b": 7.259, "c": 10.422}, "sites": [["Sb", "4c", 0.2349, 0, 0], ["Sb", "4c", 0.25, 0, 0.4875], ["Sb", "4d", 0, 0.2528, 0.2416], ["O", "2a", 0, 0, 0.1686], ["O", "2a", 0, 0, 0.5546], ["O", "2a", 0, 0, 0.9115], ["O", "2b", 0, 0.5, 0.3063], ["O", "2b", 0, 0.5, 0.9224], ["O", "8e", 0.1908, 0.2884, 0.1069], ["O", "8e", 0.1959, 0.2081, 0.3678]], "relaxed_in": "r²SCAN", "starting_structure": "a calculated one from the Materials Project"}, "values": {"sites": {"Sb1": {"Vzz_1e21_V_per_m2": -45.4, "asymmetry": 0.28, "Vzz_axis": "towards a neighbouring O", "isotope": "121Sb", "quadrupole_coupling_size_MHz": 596, "highest_NQR_line_MHz": 176}, "Sb2": {"Vzz_1e21_V_per_m2": -12.9, "asymmetry": 0.42, "Vzz_axis": "towards a neighbouring O", "isotope": "121Sb", "quadrupole_coupling_size_MHz": 169, "highest_NQR_line_MHz": 49.0}, "Sb3": {"Vzz_1e21_V_per_m2": -4.54, "asymmetry": 0.98, "isotope": "121Sb", "quadrupole_coupling_size_MHz": 59.7, "highest_NQR_line_MHz": 15.8}, "O1": {"Vzz_1e21_V_per_m2": 5.93, "asymmetry": 0.58, "isotope": "17O", "quadrupole_coupling_size_MHz": 3.67, "highest_NQR_line_MHz": 1.04}, "O2": {"Vzz_1e21_V_per_m2": 14.4, "asymmetry": 0.49, "isotope": "17O", "quadrupole_coupling_size_MHz": 8.89, "highest_NQR_line_MHz": 2.56}, "O3": {"Vzz_1e21_V_per_m2": 11.3, "asymmetry": 0.48, "isotope": "17O", "quadrupole_coupling_size_MHz": 6.97, "highest_NQR_line_MHz": 2.01}, "O4": {"Vzz_1e21_V_per_m2": 9.32, "asymmetry": 0.62, "isotope": "17O", "quadrupole_coupling_size_MHz": 5.77, "highest_NQR_line_MHz": 1.63}, "O5": {"Vzz_1e21_V_per_m2": 14.0, "asymmetry": 0.58, "isotope": "17O", "quadrupole_coupling_size_MHz": 8.68, "highest_NQR_line_MHz": 2.46}, "O6": {"Vzz_1e21_V_per_m2": -11.2, "asymmetry": 0.62, "isotope": "17O", "quadrupole_coupling_size_MHz": 6.91, "highest_NQR_line_MHz": 1.95}, "O7": {"Vzz_1e21_V_per_m2": -10.9, "asymmetry": 0.84, "isotope": "17O", "quadrupole_coupling_size_MHz": 6.73, "highest_NQR_line_MHz": 1.83}}}, "ground_state": {"method": "r²SCAN", "program": "dft", "energy_above_hull_meV_per_atom": 55, "magnetic_order": "none"}, "notes_on_the_results": {"notes": ["By Löwdin's projections, Sb1's p orbital along the axis of Vzz holds 0.68 electrons, and the two across it 0.49 each on average; Sb2's p orbital along the axis of Vzz holds 0.59 electrons, and the two across it 0.58 each on average; Sb3's p orbital along the axis of Vzz holds 0.60 electrons, and the two across it 0.58 each on average. These counts move charge from anions to cations, so they compare only between sites with like neighbours, and to about 0.03 electron. In our tests an imbalance of under 0.2 electron followed the gradient poorly.", "Where the asymmetry is near 1, Vzz's sign and axis say little."]}, "run_times": {"this_property": ["r²SCAN single point with electric field gradients (19 atoms, 5×5×5 k-mesh): 24 s on 4 vCPUs (AMD EPYC).", "r²SCAN single point (19 atoms, 5×5×5 k-mesh): 48 s on 4 vCPUs (AMD EPYC).", "Together these used 4.8 vCPU-minutes."]}}